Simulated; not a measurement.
{"formula": "La2OS2", "space_group": "P2_1/c", "property": "refractive index and optical absorption", "method": {"name": "r²SCAN by independent particles, moved to HSE06's gap, without excitons, local fields, phonons or spin–orbit coupling", "program": "dft", "known_error": "In our tests on 54 crystals with direct gaps over 1.2 eV, it missed the refractive index measured below the gap by 3% on average, while Abbe numbers were about a quarter too high, and absorption near the edge was often only half the measured."}, "notes": ["r²SCAN misplaces the f levels of La, so the transitions from or to them are unreliable.", "The onsets share the error of HSE06's gap. In our tests on 150 semiconductors to which it gave 1 to 4 eV, HSE06 missed the measured gap by 0.3 eV on average, and was up to about 1 eV too narrow in ionic ones.", "Coordinates of k are in the reciprocal axes of the conventional cell.", "The remaining notes are on the crystal's structure and ground state.", "The gap in r²SCAN is typically 20 to 30% too narrow, by our tests."], "caution": "The crystal's structure or ground state is in some doubt; see the notes after the results.", "structure": {"cell": {"a": 8.712, "b": 7.338, "c": 7.202, "beta": 98.09}, "sites": [["La", "4e", 0.083, 0.1306, 0.3098], ["La", "4e", 0.3606, 0.5558, 0.2474], ["O", "4e", 0.117, 0.0876, 0.65], ["S", "4e", 0.1717, 0.6522, 0.554], ["S", "4e", 0.421, 0.2269, 0.4731]], "relaxed_in": "r²SCAN", "starting_structure": "a calculated one from the Materials Project"}, "values": {"refractive_index_at_long_wavelengths": 2.36, "electronic_permittivity": 5.55, "refractive_index_at_589_nm": 2.47, "refractive_index_at_589_nm_by_polarisation": {"at 33° from a": 2.43, "along b": 2.48, "at 25° from c": 2.49}, "birefringence_at_long_wavelengths": 0.047, "birefringence_at_589_nm": 0.057, "abbe_number": 16, "onset_of_direct_absorption_at_1_per_μm_eV": 3.44, "onset_above_band_gap_eV": 0.12, "onset_of_direct_absorption_at_10_per_μm_eV": 3.99, "direct_absorption_at_589_nm_per_μm": 0, "efficiency_of_an_ideal_solar_cell_0.5_μm_thick_by_direct_absorption_percent": 1.4}, "ground_state": {"method": "r²SCAN", "program": "dft", "energy_above_hull_meV_per_atom": 0, "magnetic_order": "none"}, "notes_on_the_results": {"notes": ["Every transition is moved up by 0.59 eV, which makes the least direct gap 3.42 eV, as in HSE06. The band gap in HSE06 is 3.33 eV, and without phonons nothing is absorbed between the two.", "The transition across r²SCAN's least direct gap, at a point near k = (0.49, 0.3, −0.01), is weak: its Kane energy 2|p|²/m is 0.34 eV, as a mean over polarisations. The first transition at that point whose mean Kane energy is 1 eV or more lies 1.38 eV higher.", "Some polarisation reaches 1 per μm at 3.42 eV, and at 3.73 eV all of them do, a spread of 0.32 eV. The first polarisation lies perpendicular to the ab plane and the last at 4° from a, 85° apart.", "Up to 10 eV, the mean ε₂, smoothed, has peaks of 8.4 at 5.2 eV and 8.1 at 7.3 eV.", "The remaining notes are on the crystal's structure and ground state.", "Learned potentials relaxed some other structures of this formula and put them higher, and DFT didn't calculate them, so one may still be lower."]}, "run_times": {"this_property": ["HSE06 single point with band energies (20 atoms, 24 k-points, bands at 6 k-points): 41 s on 16 vCPUs (AMD EPYC).", "r²SCAN single point with independent-particle optics, 2 runs (20 atoms, 40 k-points): 44 s (1 k-point for the optics, 135 empty bands) and 21 min (181 empty bands) on 4 vCPUs (AMD EPYC).", "Together these used 97 vCPU-minutes."]}}